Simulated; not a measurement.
{"formula": "La2NCl3", "space_group": "Ibam", "property": "elastic stiffness", "method": {"name": "r²SCAN, from the stresses under strains of about 1% with the atoms relaxed, at 0 K", "program": "dft", "known_error": "In our tests of r²SCAN on semiconductors and insulators without moments, the bulk modulus was typically 6% from the measured one (167 crystals), and the shear modulus 4%, mostly too high (57)."}, "notes": ["The constants are the independent ones, in Voigt's notation, with x along a and y in the plane of a and b.", "The first three moduli are a polycrystal's, as Hill's means of Reuss's and Voigt's bounds, and they give the sound speeds and the Debye temperature. The hydrostatic bulk modulus is a single crystal's, in the limit of zero pressure. The minimum conductivity is Cahill's estimate of what vibrations alone would carry in the same solid fully disordered, at high temperature, and isn't the crystal's.", "An elastically stable crystal can still have unstable vibrations.", "The remaining notes are on the crystal's structure and ground state.", "The gap of a halide in r²SCAN is typically 25 to 35% too narrow, by our tests."], "caution": "Some of these results are doubtful; see the notes after them.", "values": {"bulk_modulus_GPa": 46.4, "shear_modulus_GPa": 13.9, "young_modulus_GPa": 38.0, "poisson_ratio": 0.36, "elastically_stable": true, "elastic_constants_GPa": {"C11": 67.5, "C12": 32.9, "C13": 19.9, "C22": 83.0, "C23": 31.9, "C33": 104, "C44": 3.0, "C55": 7.9, "C66": 28.4}, "density_g_per_cm3": 4.46, "hydrostatic_bulk_modulus_GPa": 45.7, "bulk_modulus_bounds_GPa": [45.7, 47.1], "shear_modulus_bounds_GPa": [8.7, 19.2], "universal_anisotropy_index": 6.1, "bulk_over_shear_modulus": 3.33, "young_moduli_along_x_y_z_GPa": [53.9, 62.0, 91.1], "linear_compressibilities_along_x_y_z_per_TPa": [10.3, 5.71, 5.88], "longitudinal_sound_speed_km_per_s": 3.82, "transverse_sound_speed_km_per_s": 1.77, "mean_sound_speed_km_per_s": 1.99, "debye_temperature_K": 204, "minimum_lattice_thermal_conductivity_W_per_m_K": 0.48}, "structure": {"cell": {"a": 6.946, "b": 13.829, "c": 6.171}, "sites": [["La", "8j", 0.177, 0.0937, 0], ["N", "4a", 0, 0, 0.25], ["Cl", "4b", 0.5, 0, 0.25], ["Cl", "8j", 0.1886, 0.8031, 0]], "relaxed_in": "r²SCAN", "starting_structure": "a calculated one from the Materials Project"}, "ground_state": {"method": "r²SCAN", "program": "dft", "energy_above_hull_meV_per_atom": 0, "magnetic_order": "none"}, "notes_on_the_results": {"notes": ["The crystal is so anisotropic that its polycrystal's shear modulus, and what follows from that, is only a rough guide.", "The remaining notes are on the crystal's structure and ground state.", "Learned potentials relaxed some other structures of this formula and put them higher, and DFT didn't calculate them, so one may still be lower."]}, "run_times": {"this_property": ["r²SCAN relaxation in a fixed cell for the elastic constants, 7 runs (12 atoms, 75 k-points): from 6 s (1 step) to 24 s (6 steps) on 16 vCPUs (AMD EPYC), summing to 2.0 min."]}}